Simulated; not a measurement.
{"formula": "TlMnCl3", "space_group": "Pnma", "property": "band gap", "method": {"name": "HSE06, without phonons or spin–orbit coupling, but for the values that name the coupling", "program": "dft", "known_error": "In our tests on 44 magnetic insulators of 3d metals, HSE06 missed the measured gap, mostly an edge of absorption, by 0.7 eV on average, and was usually too wide."}, "notes": ["Excitations within a partly filled d shell can absorb light far below this gap.", "That is with the moments along c, and is only an estimate, since a magnet's band edges may be other states in the two methods.", "Coordinates of k are in the reciprocal axes of the conventional cell.", "The remaining notes are on the crystal's structure and ground state.", "r²SCAN+U can choose the wrong magnetic order, or give one to a crystal that really has none."], "caution": "The crystal's structure or ground state is in some doubt; see the notes after the results.", "values": {"band_gap_eV": 5.24, "gap_type": "indirect", "valence_top_at": "zone-boundary point k = (0, 0.5, 0.5)", "conduction_bottom_at": "zone-boundary point k = (0.5, 0, 0.5)", "least_direct_gap_eV": 5.3, "least_direct_gap_at": "zone-boundary point k = (0, 0.5, 0.5)", "band_gap_with_spin_orbit_eV": 4.91, "sizes_of_the_largest_moments_within_atomic_spheres_μB": {"Mn": 4.48}}, "measured": ["Measured on TlMnCl3 (phase not stated): ordered moment 4.7 μB (for Mn, 4.2 K, neutron diffraction).", "Measured on TlMnCl3 (phase not stated): ordered moment 4.7 μB (for Mn, 77 K)."], "structure": {"cell": {"a": 7.092, "b": 10.077, "c": 7.074}, "sites": [["Tl", "4c", 0.0303, 0.25, 0.5052], ["Mn", "4a", 0, 0, 0], ["Cl", "4c", 0.4976, 0.25, 0.4552], ["Cl", "8d", 0.2189, 0.5226, 0.2812]], "relaxed_in": "r²SCAN+U (U = 1.7 eV on Mn)", "starting_structure": "a calculated one from the Materials Project"}, "ground_state": {"method": "r²SCAN+U", "program": "dft", "energy_above_hull_meV_per_atom": 9, "band_gap_eV": 4.57, "band_gap_with_spin_orbit_eV": 4.24, "magnetic_order": "antiferromagnetic"}, "notes_on_the_results": {"notes": ["The gap with spin–orbit coupling is HSE06's, less the 0.33 eV that the coupling takes from the gap in r²SCAN+U on this structure.", "The remaining notes are on the crystal's structure and ground state.", "The crystal lies 9 meV per atom above another structure of this formula, one from the Materials Project in space group Pnma too but with its atoms arranged differently."]}, "run_times": {"this_property": ["HSE06 single point with band energies (20 atoms, 18 k-points, bands at 7 k-points, spin-polarised): 84 s on 16 vCPUs (Intel Xeon)."]}}